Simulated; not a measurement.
{"formula": "LaSc5", "space_group": "R32", "property": "a calculation that gave no result", "of": {"calculation": "magnetocrystalline anisotropy", "settings": {"functional": "r2SCAN", "self-consistent": false}}, "method": {"name": "magnetocrystalline anisotropy, for the crystal as relaxed in r²SCAN", "program": "dft"}, "caution": "The crystal's structure or ground state is in some doubt; see the notes after the results.", "structure": {"cell": {"a": 5.874, "c": 16.057}, "sites": [["La", "3a", 0, 0, 0], ["Sc", "6c", 0, 0, 0.3294], ["Sc", "9e", 0.6759, 0, 0.5]], "relaxed_in": "r²SCAN", "starting_structure": "a calculated one from the Alexandria database"}, "ground_state": {"method": "r²SCAN", "program": "dft", "energy_above_hull_meV_per_atom": 75, "magnetic_order": "ferromagnetic", "kind_of_order_is_decided_in_this_method": false}, "notes_on_the_results": {"notes": ["The anisotropy is not settled, since the spins' response to spin–orbit coupling could not be solved.", "The remaining notes are on the crystal's structure and ground state.", "Another structure of this formula, one from Alexandria in space group Cm, lies 8 meV per atom below the crystal.", "The magnetic order is undecided, since the lowest states are too close to rank with confidence. DFT often gives a metal weak moments that the real one lacks, so this one's may not be real."]}, "run_times": {"this_calculation": ["r²SCAN single point with force-theorem magnetic anisotropy, stopped by an error (6 atoms, 320 k-points, spin-polarised): 43 s on 16 vCPUs (Intel Xeon)."]}}